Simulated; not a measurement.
{"material": "I-42m Zr₃GeO₈(101) on Fm-3m Al(111), which rearranged", "what": "A dielectric film's permittivity, and the inverse capacitance of its ideal interface, calculated in r²SCAN+rVV10", "check_against_measurements": "The interface capacitance from this method failed its check against measurements, so it is only an ideal, abrupt interface's and shouldn't be taken for a real device's. On six measured capacitors it did worse than guessing, being about 60 m²/F too low for two of amorphous Al₂O₃, for which sapphire stood in, and from 7 too low to 9 too high for the others. The permittivities were far better than guessing, but also missed the bars that were set beforehand: the static one through a few crystals with soft modes, and the electronic one narrowly.", "cell": {"method": "Both lattices are from r²SCAN+rVV10 in VASP, and the electrode is strained to fit the film. This is the pair's smallest fit, whose faces needn't be those that would grow. The learned potential PET-MAD, with D3's dispersion, relaxed 48 placings and chose the endings and how the two lie. r²SCAN+rVV10 in our DFT code then relaxed the stack to 0.01 eV/Å, within any symmetry that it nearly had, and with the electrode's last 3 Å held where that potential left it. The DFT runs have no spin. It wasn't searched for unstable modes, and nothing tests whether the two would react.", "film": {"bulk_lattice_lengths_A": [5.009, 5.009, 10.454], "atoms": 120, "thickness_between_outer_atoms_A": 22.1, "plane_at_the_interface_before_relaxing": "2 Zr and 2 O"}, "electrode": {"bulk_lattice_lengths_A": [3.978, 3.978, 3.978], "atoms": 40, "thickness_between_outer_atoms_A": 10.9, "plane_at_the_interface_before_relaxing": "8 Al", "strain_in_the_plane": "+3.0% and +2.8%"}, "shortest_distance_across": "1.84 Å, from the electrode's Al to the film's O"}, "warnings": ["Some of these results are doubtful; see the notes after them."], "definitions": "The permittivity is along the film's normal. For a film of thickness t, 1/C per area is t/(ε ε₀) plus this one interface's inverse capacitance, and a capacitor's other interface adds its own. t counts from where the film would begin if all its atoms had the density of its middle, and each Å by which that plane is moved into the film adds 11.29/ε m²/F. A negative value only means that the film acts thinner than t. The added oxide thickness is the same quantity in Å of SiO₂. The electrode's imperfect screening is included. A small part of that, the Fermi level's rise within its bands, was worked out from its levels outside the program. Here t counts from 0.02 Å above the electrode's highest atom. Our DFT code's own output counts t from the input's dielectric_boundary, midway between the two sides, and lacks that small part, so it prints another value.", "with_relaxed_ions": {"method": "r²SCAN+rVV10, on 5×3 k-points with 0.15 eV of Gaussian smearing. A charged sheet over the film draws in 3×10¹² electrons per cm², and the values come from a straight line through the potential's change in the film. The ions relax in its field, at 0 K, with the film free along its normal and in shear but clamped in its plane. Constant forces cancel those that the first relaxation left.", "program": "Our DFT code (PAW, 500 eV)", "known_error": "The permittivity was a median of 4% from measurements at room temperature, on 39 crystals, but four of the five measured above 30 came out 18 to 110% too high. The inverse capacitance failed its check, and in trials on about 40 stacks a thicker film, a tighter relaxation or an electrode's finer k-mesh moved it by up to 0.8 m²/F, but for one that then fell into another structure.", "errors_from_the_lines_bend_and_any_leak_alone": {"permittivity": 0.2, "inverse_capacitance_m2_per_F": 0.03}, "static_permittivity": 26.0, "inverse_interface_capacitance_m2_per_F": 0.4, "added_oxide_thickness_A": 0.1}, "with_frozen_ions": {"method": "r²SCAN+rVV10, on 5×3 k-points with 0.15 eV of Gaussian smearing. A charged sheet over the film draws in 3×10¹² electrons per cm², and the values come from a straight line through the potential's change in the film. The ions are frozen.", "program": "Our DFT code (PAW, 500 eV)", "known_error": "The permittivity was 5% too high on average, against 36 measured crystals. This inverse capacitance wasn't compared with measurements. A k-mesh twice as fine moved it by up to 0.3 m²/F on ten electrodes. VASP repeated it within 0.5 on five of the six stacks that had a value in both codes.", "errors_from_the_lines_bend_and_any_leak_alone": {"permittivity": 0.02, "inverse_capacitance_m2_per_F": 0.1}, "electronic_permittivity": 4.86, "inverse_interface_capacitance_m2_per_F": -1.2, "added_oxide_thickness_A": -0.4}, "bulk_crystal": {"method": "The dielectric response of the film's bulk crystal in r²SCAN+rVV10, along the film's normal, at 0 K and in a fixed cell", "program": "our DFT code", "known_error": "Against measurements, the electronic value was 5% too high on average (41 crystals). The static one was a median of 5% off (43), but up to 60% too high where a mode is soft, and over three times too high in rutile.", "pressure_at_this_lattice_GPa": -0.3, "static_permittivity": 24.4, "electronic_permittivity": 4.86}, "structure": {"about": "As relaxed above. The first 120 atoms are the film's.", "cell_in_the_plane_A": [[5.009, 0.0], [0.0, 11.592]], "symbols": "O Zr O O Zr O O Ge O O Zr O O Zr O O Zr O O Ge O O Zr O O Zr O O Zr O O Ge O O Zr O O Zr O O Zr O O Ge O O Zr O O Zr O O Zr O O Ge O O Zr O O Zr O O Zr O O Ge O O Zr O O Zr O O Zr O O Ge O O Zr O O Zr O O Zr O O Ge O O Zr O O Zr O O Zr O O Ge O O Zr O O Zr O O Zr O O Ge O O Zr O Al Al Al Al Al Al Al Al Al Al Al Al Al Al Al Al Al Al Al Al Al Al Al Al Al Al Al Al Al Al Al Al Al Al Al Al Al Al Al Al", "positions_A": "4.02 5.14 39.31; 0.33 0.83 38.66; 0.99 2.66 38.97; 3.72 2.24 37.99; 5.01 4.07 37.95; 1.60 5.39 37.49; 1.45 0.69 37.01; 2.65 1.97 36.63; 1.52 3.20 36.07; 4.07 4.00 36.07; 2.53 5.27 35.55; 3.66 1.44 35.30; 1.00 0.99 34.51; 0.05 2.94 34.40; 1.01 4.87 34.24; 3.59 4.38 33.55; 2.55 0.57 33.28; 4.04 1.88 32.79; 1.46 2.73 32.70; 2.54 4.02 32.16; 1.47 5.33 31.59; 1.56 0.37 31.51; 0.05 1.66 31.03; 3.61 3.65 30.79; 1.02 3.17 30.06; 0.03 5.10 29.89; 3.53 1.23 29.74; 1.11 0.76 29.02; 2.55 2.74 28.78; 4.06 4.03 28.29; 1.47 4.88 28.19; 0.05 0.37 27.65; 3.99 1.68 27.09; 1.57 2.53 27.01; 0.06 3.81 26.53; 1.12 -0.01 26.29; 1.01 5.34 25.55; 2.56 1.45 25.40; 3.54 3.38 25.24; 1.12 2.91 24.53; 2.56 4.89 24.29; 1.58 0.35 23.78; 4.01 1.22 23.72; 0.06 2.52 23.16; 4.00 3.82 22.59; 1.57 4.68 22.52; 2.48 0.18 21.95; 1.15 2.13 21.82; 3.55 1.69 21.06; 2.55 3.58 20.91; 3.54 5.51 20.75; 1.11 5.05 20.07; 4.98 1.25 19.68; 1.58 2.44 19.29; 3.99 3.41 19.12; 0.18 4.62 18.63; 1.71 0.14 17.60; 4.16 1.12 17.93; 2.62 2.29 17.50; 1.48 4.31 17.45; 1.52 10.94 39.30; 2.84 6.62 38.66; 3.49 8.45 38.98; 1.22 8.03 37.99; 2.51 9.86 37.95; 4.11 11.18 37.49; 3.96 6.48 37.02; 0.14 7.76 36.64; 4.02 8.99 36.08; 1.56 9.80 36.08; 5.04 11.07 35.55; 1.16 7.24 35.30; 3.50 6.79 34.51; 2.56 8.73 34.41; 3.52 10.66 34.25; 1.09 10.17 33.56; 0.04 6.37 33.27; 1.54 7.67 32.80; 3.97 8.52 32.71; 0.04 9.81 32.16; 3.98 11.12 31.61; 4.05 6.17 31.50; 2.53 7.46 31.03; 1.11 9.44 30.80; 3.53 8.97 30.07; 2.55 10.89 29.90; 1.02 7.03 29.72; 3.61 6.57 29.00; 0.03 8.54 28.76; 1.56 9.81 28.29; 3.99 10.67 28.21; 2.53 6.19 27.64; 1.47 7.49 27.07; 4.05 8.35 26.98; 2.52 9.62 26.50; 3.60 5.80 26.27; 3.54 11.12 25.57; 0.03 7.27 25.37; 1.01 9.19 25.19; 3.60 8.74 24.47; 0.01 10.70 24.22; 4.05 6.18 23.78; 1.45 7.05 23.66; 2.52 8.36 23.11; 1.46 9.66 22.52; 4.06 10.53 22.41; 0.06 5.97 22.03; 3.59 7.95 21.77; 1.00 7.52 21.00; 0.02 9.45 20.80; 1.03 11.33 20.59; 3.59 10.87 19.86; 2.56 7.02 19.84; 4.01 8.31 19.32; 1.38 9.25 18.96; 2.63 10.43 18.43; 4.10 5.95 18.11; 1.71 6.83 17.95; 0.03 7.98 17.57; 3.75 9.76 17.22; 0.43 1.21 6.00; 3.76 1.22 8.28; 4.61 2.70 10.57; 0.44 1.17 12.76; 3.87 1.10 14.96; 0.43 4.11 6.00; 3.76 4.11 8.28; 4.58 5.57 10.60; 0.42 4.19 12.90; 3.76 3.91 15.10; 2.93 2.66 6.00; 1.26 2.66 8.28; 2.08 4.13 10.56; 2.91 2.66 12.78; 1.23 2.58 14.93; 0.43 7.01 6.00; 3.76 7.01 8.28; 4.60 8.45 10.59; 0.48 7.02 12.88; 3.80 7.10 15.00; 2.93 5.56 6.00; 1.26 5.56 8.28; 2.10 7.02 10.57; 2.90 5.55 12.90; 2.65 5.64 16.91; 0.43 9.90 6.00; 3.76 9.91 8.28; 4.56 11.33 10.53; 0.36 9.96 12.87; 3.83 9.98 15.37; 2.93 8.45 6.00; 1.26 8.46 8.28; 2.08 9.89 10.55; 2.93 8.51 12.86; 1.28 8.68 15.03; 2.93 11.35 6.00; 1.26 11.36 8.28; 2.11 1.20 10.53; 2.85 11.29 12.87; 1.32 11.52 15.73"}, "notes_on_the_results": {"warnings": ["The electrode's bonds have changed by 0.29 Å rms since it was joined, so it may no longer have the named structure.", "At the interface, 1 Al of the electrode's atoms lost at least half of their bonds within it."]}, "run_times": ["structure search with the learned potential PET-MAD and D3 (160 atoms): 578 s on 16 vCPUs (Intel Xeon).", "r²SCAN+rVV10 relaxation of the stack in our DFT code (160 atoms): 1,081 s on 32 vCPUs (Intel Xeon).", "r²SCAN+rVV10 gating of the stack with frozen ions in our DFT code (160 atoms): 450 s on 32 vCPUs (AMD EPYC).", "r²SCAN+rVV10 gating of the stack with relaxed ions in our DFT code (160 atoms): 1,671 s on 60 vCPUs (Intel Xeon).", "r²SCAN+rVV10 dielectric response of the bulk crystal in our DFT code (12 atoms): 71 s on 16 vCPUs (AMD EPYC)."]}